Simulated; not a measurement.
{"formula": "C18H16O4", "space_group": "P-1", "property": "spin–orbit splittings at the band edges", "method": {"name": "r²SCAN with spin–orbit coupling", "program": "dft", "known_error": "In our tests on 11 semiconductors with no atom heavier than tellurium, r²SCAN's split-off energies were typically 5% under the measured ones (in Carrier and Wei, arXiv:cond-mat/0403409), while its gaps are usually too narrow, and its spin splittings have had only one test against measurement (Sakano et al., arXiv:1205.3005)."}, "notes": ["The bands, and so the gap, were made self-consistent with spin–orbit coupling, with no atom moved.", "The crystal has an inversion, which with time reversal keeps every level twofold, so no band's spins are split.", "Coordinates of k are in the reciprocal axes of the conventional cell.", "The remaining notes are on the crystal's structure and ground state.", "In a crystal of molecules, the gap in r²SCAN+rVV10 was typically 35 to 45% narrower than by G₀W₀ in our tests."], "caution": "The crystal's structure or ground state is in some doubt; see the notes after the results.", "structure": {"cell": {"a": 7.647, "b": 10.219, "c": 10.315, "alpha": 107.54, "beta": 108.33, "gamma": 100.2}, "sites": [["C", "2i", 0.0574, 0.2428, 0.1889], ["C", "2i", 0.0789, 0.2687, 0.0702], ["C", "2i", 0.1557, 0.1592, 0.2505], ["C", "2i", 0.1601, 0.7378, 0.4457], ["C", "2i", 0.2003, 0.2103, 0.0081], ["C", "2i", 0.192, 0.8859, 0.4983], ["C", "2i", 0.2259, 0.2333, 0.8775], ["C", "2i", 0.1959, 0.6702, 0.3219], ["C", "2i", 0.2663, 0.3861, 0.8865], ["C", "2i", 0.2534, 0.9662, 0.4247], ["C", "2i", 0.2699, 0.0921, 0.1852], ["C", "2i", 0.2813, 0.124, 0.4759], ["C", "2i", 0.2911, 0.1231, 0.0659], ["C", "2i", 0.2637, 0.7505, 0.2509], ["C", "2i", 0.2883, 0.8984, 0.2996], ["C", "2i", 0.3273, 0.5308, 0.7552], ["C", "2i", 0.3977, 0.5205, 0.6327], ["C", "2i", 0.3527, -0.0222, 0.215], ["H", "2i", -0.0038, 0.6636, 0.9729], ["H", "2i", 0.0335, 0.7112, 0.7605], ["H", "2i", 0.0957, 0.1712, 0.7765], ["H", "2i", 0.1065, 0.6758, 0.5015], ["H", "2i", 0.1682, 0.9391, 0.5965], ["H", "2i", 0.1901, 0.556, 0.7326], ["H", "2i", 0.1714, 0.5548, 0.2799], ["H", "2i", 0.2679, 0.1662, 0.5814], ["H", "2i", 0.2907, 0.4403, 0.5268], ["H", "2i", 0.342, 0.193, 0.8571], ["H", "2i", 0.295, 0.6988, 0.1562], ["H", "2i", 0.38, 0.0723, 0.0163], ["H", "2i", 0.4277, 0.6247, 0.6227], ["H", "2i", 0.4219, 0.1838, 0.4858], ["H", "2i", 0.4316, 0.6119, 0.8609], ["H", "2i", 0.5312, 0.491, 0.6573], ["O", "2i", 0.1329, 0.1549, 0.3741], ["O", "2i", 0.2711, 0.4902, 0.9843], ["O", "2i", 0.2957, 0.392, 0.7666], ["O", "2i", 0.5384, 0.0627, 0.8428]], "relaxed_in": "r²SCAN+rVV10", "starting_structure": "a measured one from the Crystallography Open Database"}, "values": {"r²SCAN_gap_without_the_coupling_eV": 2.56, "r²SCAN_gap_with_the_coupling_eV": 2.56, "valence_top_at": "Γ", "conduction_bottom_at": "zone-boundary point k = (0.5, 0, −0.5)", "valence_spin_splitting_meV": 0, "valence_spin_splitting_coefficient_α_eV_Å": 0, "conduction_spin_splitting_meV": 0, "conduction_spin_splitting_coefficient_α_eV_Å": 0}, "ground_state": {"method": "r²SCAN+rVV10", "program": "dft", "energy_above_hull_meV_per_atom": 197, "magnetic_order": "none"}, "notes_on_the_results": {"notes": ["Without the coupling, neither edge is a threefold level that lies clear of the other bands, so no split-off energy is given.", "The remaining notes are on the crystal's structure and ground state.", "The crystal's relaxation moved far from the starting structure.", "Its volume ends 7% smaller than in the measured structure from which it began. The calculation leaves out thermal and zero-point expansion."]}, "run_times": {"this_property": ["r²SCAN single point, 2 runs (76 atoms): 11 s (18 k-points) and 30 s (72 k-points) on 16 vCPUs.", "r²SCAN single point with band energies, 2 runs (76 atoms, 18 k-points): 15 s (bands at 39 k-points) and 20 s (bands at 65 k-points) on 16 vCPUs (AMD EPYC).", "r²SCAN+SOC single point with band energies (76 atoms, 18 k-points, with a search for the band edges over many further k-points): 23 s on 16 vCPUs (AMD EPYC).", "Together these used 26 vCPU-minutes."]}}